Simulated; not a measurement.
{"property": "formation energy and charge levels of a defect in a 2D semiconductor or insulator", "host": "monolayer WS₂ (2H) under 2% biaxial tension", "formula": "WS2", "defect": "P on a site of S", "symbol": "P_S", "series": ["Atoms on a site of S, in monolayer WS₂ under 2% biaxial tension, with what is put in changing", "P_S in monolayer WS₂, with the biaxial strain changing"], "method": "Plane-wave PAW DFT in our DFT code, on a free-standing monolayer that repeats only in its plane, with no symmetry and no vibrations. r²SCAN+rVV10 made 51 rough relaxations in a cell of 48 sites at one k-point, from different sites, remade bonds, random moves and net spins, and from the lowest neutral shapes among 120 relaxations in the learned potential PET-MAD and in another. r²SCAN+rVV10 relaxed the lowest few at each charge in the main cell of 108 sites at Γ, and HSE06, which has no dispersion here, relaxed the lowest few of those, and each charge's shape at the next. r²SCAN+rVV10 also tried HSE06's lowest. rev-vdW-DF2 relaxed only r²SCAN+rVV10's lowest, or failing that HSE06's. Each of these three functionals has its own lattice, which is strained and held. Forces were brought under 0.025 eV/Å. The charges from −2 to +2 were tried. The screened hybrid is a single point on HSE06's structure. It is r²SCAN with a share of exact exchange that follows the sheet's calculated screening, from 6% at short range to 100% at long range. Spin–orbit coupling is only in the values that name it, which are single points with any moment along the normal. Each listed charge's lowest state in the main cell was tested by our DFT code's search for lower electronic states. A charged cell is corrected to a lone defect by our own form of the dielectric-slab correction (after Komsa and others, Phys. Rev. X 4, 031044), with r²SCAN+rVV10's static polarisabilities and the far atoms' potentials.", "lab_check_and_known_error": "This kind missed its lab check for levels, sites and ionisation energies, and passed it for the type of doping. The levels were measured by tunnelling in Mo and W dichalcogenides on substrates, while these sheets are free, and are themselves uncertain by 0.1 to 0.35 eV. With spin–orbit shifts added, HSE06's one-electron levels missed 21 measured depths by 0.30 eV on average (14% of the gap, against a mark of 10%), mostly by being shallower, and ordered 87% of clearly different pairs rightly. Its charge transition levels missed 12 by 0.29 eV (15%), the screened hybrid's by 0.27 (14%), and both ordered only 55% rightly. HSE06 had the measured type of doping in 24 of 26 cases, and the site, shape or spin in 10 of 14, some of them measured on thicker crystals, and two hosts' ionisation energies missed by 3% on average. Before doubtful measurements were set aside those were 25 of 29, 10 of 15 and, for three hosts, 6%. No formation energy was checked against a measurement. In r²SCAN+rVV10, and mostly in Mo and W dichalcogenides, a cell about twice as large moved formation energies and levels by 0.02 eV on average (under 1% of the mean energy or gap), though a shallow carrier's can move by 0.2. In that functional VASP repeated 49 formation energies to 0.02 eV on average (0.7% of their mean size), and 99 levels to under 0.01 eV (0.3% of the gap). In 59 cases from across this kind, a search with three times the starts found an HSE06 state that was over 0.1 eV lower (4% of a typical gap) at 10 of 195 charges, by up to 0.85 eV, though at none in a Mo or W dichalcogenide.", "definitions": "A defect counts as named while its guests stay near their sites and no other atom leaves its own by most of a bond. Other defects of the same atoms, such as swaps, weren't searched in full. Charge transition levels are thermodynamic, between the lowest shapes and spins found at each charge, and include the weakly screened energy of charging a sheet in vacuum. Of the band gaps, only the screened hybrid's and G₀W₀'s have that energy too, so a level just beyond another method's edge (a negative depth) can be inside a free sheet's gap. The screened hybrid's depths can be a few tenths of an eV too large, as its gap is mostly wider than G₀W₀'s and lacks spin–orbit coupling. A substrate or a dielectric would narrow the gap, and make donors and acceptors shallower. A carrier spreads over the cell if its mean weight on the outer half of the atoms is over 60% of that on all. A charge that is only such a carrier isn't counted, and a method that doesn't hold a charge has no value for its levels. A defect that is positive at mid-gap acts as a donor, and one that is negative as an acceptor, while a neutral one may still be a deep trap. There two charges are given where a level lies within 0.1 eV, and a neutral defect's spread carrier counts as given up. The screening length is 2π times the in-plane polarisability. One-electron levels are Kohn–Sham eigenvalues above that method's valence band, aligned by the far atoms with no charge correction. They're among the ten bands on either side of the last filled one, less those that spread over the cell. Without spin or spin–orbit coupling each holds two electrons. HSE06's solid reservoirs have r²SCAN+rVV10's cells, which are scaled to its own minimum unless they hold layers, chains or molecules. In a limit that is rich in one of the host's elements, the monolayer sets the other's, and no further compound is considered. A method in which the monolayer is unstable against its elements has no such limits. Heights count from the bent sheet, and nearest atoms are in Å from the defect's middle, with z along the normal. Moments are Hirshfeld's. A small v is a vacancy.", "notes": ["At the charge +2, r²SCAN+rVV10 didn't hold a further hole at the defect.", "At the charge -2, r²SCAN+rVV10 didn't hold a further electron at the defect.", "In the screened hybrid the charge +1 is stable over less than 0.15 eV, which is within the method's error."], "host_values": {"lattice_constants_Å": {"HSE06": [3.222], "r²SCAN+rVV10": [3.233], "rev-vdW-DF2": [3.237]}, "bonds_in_HSE06_Å": {"W–S": [2.41]}, "band_gap_eV": {"HSE06": 1.87, "screened hybrid": 2.42, "r²SCAN+rVV10": 1.47, "rev-vdW-DF2": 1.45, "r²SCAN+rVV10 with spin–orbit coupling": 1.43}, "valence_band_from_the_vacuum_eV": {"HSE06": -6.02, "screened hybrid": -6.32, "r²SCAN+rVV10": -5.82, "rev-vdW-DF2": -5.87, "r²SCAN+rVV10 with spin–orbit coupling": -5.79}, "static_screening_length_in_r²SCAN+rVV10_Å": 39.2, "formation_energy_eV_per_formula_unit": {"HSE06": -2.7, "r²SCAN+rVV10": -2.51, "rev-vdW-DF2": -2.45}}, "formation_energy_when_neutral_eV": {"from black P and α-S": {"HSE06": 2.02, "r²SCAN+rVV10": 1.95, "rev-vdW-DF2": 1.88}, "on the two limits": "They are lower bounds, since a guest's own compounds with the host's elements may form first, which can raise them by several eV.", "W-rich, with P from black P": {"HSE06": 0.67, "r²SCAN+rVV10": 0.69, "rev-vdW-DF2": 0.66}, "S-rich, with P from black P": {"HSE06": 2.02, "r²SCAN+rVV10": 1.95, "rev-vdW-DF2": 1.88}}, "charge_with_the_Fermi_level_at_mid_gap": {"HSE06": "-1", "screened hybrid": "-1", "r²SCAN+rVV10": "-1", "rev-vdW-DF2": "-1"}, "charges_stable_within_the_gap": {"HSE06": [0, -1], "screened hybrid": [1, 0, -1]}, "charge_transition_levels": [{"transition": "(+1/0)", "caution": "Some of these results are doubtful; see the notes after them.", "from_the_vacuum_eV": {"HSE06": -6.31, "screened hybrid": -6.28}, "above_the_valence_band_eV": {"HSE06": -0.28, "screened hybrid": 0.04}, "below_the_conduction_band_eV": {"HSE06": 2.16, "screened hybrid": 2.38}, "notes_on_the_results": {"caution": ["The defect overlaps its images, so this value depends on the cell's size."]}}, {"transition": "(0/-1)", "from_the_vacuum_eV": {"HSE06": -5.39, "screened hybrid": -5.38, "r²SCAN+rVV10": -5.3, "rev-vdW-DF2": -5.36, "r²SCAN+rVV10 with spin–orbit coupling": -5.28}, "above_the_valence_band_eV": {"HSE06": 0.63, "screened hybrid": 0.94, "r²SCAN+rVV10": 0.52, "rev-vdW-DF2": 0.51, "r²SCAN+rVV10 with spin–orbit coupling": 0.51}, "below_the_conduction_band_eV": {"HSE06": 1.24, "screened hybrid": 1.48, "r²SCAN+rVV10": 0.95, "rev-vdW-DF2": 0.94, "r²SCAN+rVV10 with spin–orbit coupling": 0.92}}], "agreement_of_the_methods": "HSE06, r²SCAN+rVV10 and rev-vdW-DF2 agree on the sign of the formation energy from the elements, and span 0.14 eV, or 7% of the largest. HSE06, screened hybrid, r²SCAN+rVV10 and rev-vdW-DF2 agree on its charge at mid-gap. From the vacuum, the 2 functionals' (+1/0) levels span 0.03 eV, or 2% of HSE06's gap. From the vacuum, the 4 functionals' (0/-1) levels span 0.09 eV, or 5% of HSE06's gap.", "states": [{"charge": 1, "method": "HSE06", "net_spin_μB": 0, "structure": "One P lies on a site of S, with 3 W at 2.40 Å.", "Bader_charges_e": ["P -0.52"], "one_electron_levels_in_the_gap_eV": {"HSE06": ["0.22: empty, 55% on W, 35% on S, 10% on P"]}, "charge_correction_eV": 0.72, "nearest_atoms": ["P 0.00 0.00 1.53", "W 0.00 -1.86 0.01", "W -1.61 0.93 0.01", "W 1.61 0.93 0.01", "S 0.00 0.00 -1.53", "S 1.62 2.81 1.53", "S -3.24 -0.01 1.53", "S -1.62 -2.80 1.53", "S -1.61 2.81 1.53", "S 1.63 -2.80 1.53", "S 3.24 -0.01 1.53"]}, {"charge": 0, "method": "HSE06", "net_spin_μB": 1, "structure": "One P lies on a site of S, with 3 W at 2.40 Å.", "largest_moments_μB": ["P 0.28", "W 0.10", "W 0.10", "W 0.10"], "Bader_charges_e": ["P -0.53"], "one_electron_levels_in_the_gap_eV": {"HSE06": ["0.46: down, empty, 47% on W, 28% on S, 25% on P"], "r²SCAN+rVV10 with spin–orbit coupling": ["0.16: empty"]}, "nearest_atoms": ["P 0.00 0.00 1.52", "W -1.62 0.94 0.01", "W 0.00 -1.87 0.01", "W 1.62 0.93 0.01", "S 0.00 0.00 -1.53", "S -3.24 -0.01 1.54", "S -1.61 2.81 1.54", "S 1.63 -2.80 1.54", "S 3.24 -0.01 1.54", "S 1.61 2.81 1.54", "S -1.63 -2.80 1.54"]}, {"charge": -1, "method": "HSE06", "net_spin_μB": 0, "structure": "One P lies 0.07 Å outwards from a site of S, with 3 W at 2.45 Å.", "Bader_charges_e": ["P -0.57"], "one_electron_levels_in_the_gap_eV": {"HSE06": ["0.13: filled, 55% on W, 35% on S, 9% on P"], "r²SCAN+rVV10 with spin–orbit coupling": ["0.13 (×2): filled"]}, "charge_correction_eV": 0.77, "nearest_atoms": ["P 0.00 0.00 1.60", "W 1.60 0.93 -0.01", "W 0.00 -1.85 -0.01", "W -1.60 0.93 -0.01", "S 0.00 0.00 -1.55", "S -1.61 2.78 1.53", "S 1.60 -2.78 1.53", "S -3.21 0.00 1.53", "S 3.21 0.00 1.53", "S 1.61 2.78 1.53", "S -1.60 -2.78 1.53"]}], "run_times": ["r²SCAN+rVV10 single point in our DFT code (48 atoms): 14 s on 4 vCPUs (AMD EPYC).", "r²SCAN+rVV10 rough relaxations of the search, up to eight in turn, in our DFT code, 13 runs (48 atoms): 22 to 1,086 s each on 4 vCPUs (AMD EPYC 9755).", "relaxations with a learned potential, and not DFT (48 atoms): 9 s on one shared H100.", "relaxations with the learned potential PET-MAD, and not DFT (48 atoms): 75 s on 16 vCPUs (AMD EPYC).", "r²SCAN+rVV10 single point in our DFT code, 4 runs (108 atoms): 24 to 95 s each on 16 vCPUs (AMD EPYC, Intel Xeon 6975P-C).", "r²SCAN+rVV10 relaxation in our DFT code, 6 runs (108 atoms): 60 to 311 s each on 16 vCPUs (AMD EPYC 9755, Intel Xeon 6975P-C).", "HSE06 single point in our DFT code (108 atoms): 12 s on one H200.", "HSE06 relaxation in our DFT code, 3 runs (108 atoms): 11 to 16 s each on one H100.", "HSE06 search for a lower electronic state in our DFT code, 3 runs (108 atoms): 33 to 51 s each on one H100.", "screened hybrid single point in our DFT code (108 atoms): 218 s on 32 vCPUs (AMD EPYC).", "screened hybrid single point with a search for a lower electronic state in our DFT code, 3 runs (108 atoms): 30 to 69 s each on one H100.", "rev-vdW-DF2 single point in our DFT code (108 atoms): 20 s on 16 vCPUs (AMD EPYC).", "rev-vdW-DF2 relaxation with a search for a lower electronic state in our DFT code, 3 runs (108 atoms): 75 to 217 s each on 16 vCPUs (AMD EPYC 9755, Intel Xeon 6975P-C).", "r²SCAN+rVV10 search for a lower electronic state in our DFT code, 2 runs (108 atoms): 302 to 394 s each on 16 vCPUs (AMD EPYC 9755, Intel Xeon 6975P-C).", "r²SCAN+rVV10 spin–orbit single point in our DFT code (108 atoms): 127 s on 32 vCPUs (Intel Xeon).", "r²SCAN+rVV10 spin–orbit single point with a search for a lower electronic state in our DFT code, 2 runs (108 atoms): 16 to 29 s each on one H100."]}